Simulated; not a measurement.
{"material": "amorphous SiO₂/largely crystalline HfO₂ with an oxide layer of 50% Ag and 50% Dy", "family": "dipole layers between amorphous silica and largely crystalline hafnia", "design": {"dopant": "Ag", "codopant": "Dy", "share": 50}, "added_cations_1e14_per_cm2": {"Ag": 3.63, "Dy": 3.63}, "method": "Learned potentials made this structure. NEP89 quenched the two films, and PET-MAD relaxed them, and then, with every mass set to 25 u, melted the middle of the stack at 5000 K, held it at 3200 K for 4.5 ps, cooled it to 1400 K in 9 ps and then to 100 K, and relaxed it. r²SCAN in our DFT code at 500 eV (PAW, Γ point, dipole correction) then relaxed it for up to 12 steps, towards 0.12 eV/Å. Atoms tagged 0 stayed where the potentials put them, and those tagged 2 moved as one body. The undoped stacks' and crystalline oxides' values were calculated beforehand in our DFT code, with the same PAW files. A threshold shift is the vacuum step of a blank, which is the same stack with a layer of HfO₂, less this stack's. The learned potential is poor for open 4f shells, so it melted Y in place of Dy, and only the DFT relaxation tells the two apart. There Dy is trivalent, with its 4f electrons held in the core, so their levels are left out of the gap.", "check_against_measurements": "This method missed its check: for six elements, differences between mean shifts were 0.32 V off, where 0.25 was allowed and predicting no change gives 0.44. That supports a large change's direction, and not its size. The other quantities are unchecked. No measured shift was compared for Ag. Measured with Dy alone, in other stacks: about −0.25 V from a 1 nm cap, of which an unknown share reached the interface (Van Elshocht et al., Journal of Vacuum Science and Technology B 27, 209, 2009).", "limits": "There is no silicon channel, gate metal or fixed charge, and the layer was put at the interface by hand. The potentials have no explicit long-range electrostatics. PET-MAD's energies favour large dipoles more than r²SCAN's do, so it probably exaggerates differences between layers. The slab's free faces can set its gap. The melt's height is fixed by an assumed volume for each oxide, which the added thickness mostly repeats.", "note": "This is one small glass. Its step scatters from glass to glass by 0.6 to 1.2 V, depending on the layer, so only the mean of many is a prediction. A state's shares are as our DFT code divides it among the atoms, and another division would give other shares.", "caution": "Some of these results are doubtful; see the notes after them.", "zero_of_the_shifts": "The blank only adds HfO₂ to HfO₂, which should shift nothing, yet its vacuum step lies 0.26 ± 0.05 V from that of the stack with no layer, for an unknown cause. So the zero of these shifts is unsure by about that much, and those from the blank were mostly more negative than the measured ones.", "threshold_shift_of_all_cells_V": {"mean": -0.834, "standard_error": 0.084, "cells": 120, "mean_from_the_stack_with_no_layer": -0.566}, "r2SCAN": {"vacuum_step_hafnia_less_silica_eV": -0.752, "slab_gap_eV": 2.617, "highest_filled_state_shares": {"Si": 0.01, "O": 0.38, "Hf": 0.0, "Ag": 0.6, "Dy": 0.0}, "lowest_empty_state_shares": {"Si": 0.03, "O": 0.43, "Hf": 0.03, "Ag": 0.43, "Dy": 0.09}, "threshold_shift_V": -1.553, "largest_force_left_eV_per_angstrom": 0.098, "dopants": {"Ag": {"effective_coordination_number": 3.37, "oxygen_bond_angstrom": 2.317, "share_of_its_oxygens_on_Si": 0.82, "share_of_its_oxygens_on_Hf": 0.18}, "Dy": {"effective_coordination_number": 4.53, "oxygen_bond_angstrom": 2.223, "share_of_its_oxygens_on_Si": 0.71, "share_of_its_oxygens_on_Hf": 0.53}}, "Si_O_Si_bridges": 35, "oxygens_on_one_Si": 27, "O_O_bonds": 0}, "structure_from_the_learned_potentials": {"cell_angstrom": [10.5, 10.5, 29.0], "elements": "Si O Si Si Si O O Si O O Si O O O O O Si O Si O O O O Si O Si Si O O O O Si O O O Si Si Si O O O Si Si Si Si O Si O O O O O O Si O O Si O O O O O O O O O Si O O Si O O Hf Hf O O O O Hf O Hf O O O O O O O Hf O O O O Hf Hf O O O Hf Hf O O Hf Hf O O O Hf O O O O O O O Hf Hf O Hf O O O O O O O O Hf O Hf O Hf Hf O O Hf O Hf O Hf O Hf Hf O O Ag Ag O O O Dy Dy Ag O Dy Dy O O O Ag", "tags": "0001010000011000011101010110001101000011101101101010110000110100111010112122212111221112112122221221222122112211222122111122111212112112212211111111111111111111", "positions_angstrom": [[4.517, 4.554, 6.254], [3.075, 4.313, 6.947], [4.161, 9.939, 6.271], [5.231, 7.26, 13.098], [8.043, 7.101, 6.336], [3.301, 10.041, 14.085], [4.951, 3.144, 5.597], [3.866, 0.668, 8.752], [1.1, 3.578, 8.614], [8.564, 9.489, 8.702], [5.426, 1.963, 6.614], [6.732, 0.124, 10.339], [8.237, 8.492, 10.907], [9.339, 2.092, 8.342], [1.422, 2.11, 6.506], [8.844, 5.83, 5.74], [1.598, 0.598, 7.087], [3.956, 8.055, 12.486], [2.705, 8.917, 12.984], [8.906, 9.485, 13.204], [9.036, 8.365, 6.398], [1.791, 2.826, 11.335], [6.899, 2.22, 7.18], [2.049, 1.847, 19.857], [2.257, 0.732, 8.566], [5.471, 4.903, 10.999], [8.202, 9.971, 10.188], [7.51, 6.721, 7.834], [4.508, 1.939, 7.968], [8.569, 0.456, 6.445], [3.857, 3.216, 15.834], [9.78, 5.954, 17.48], [5.689, 4.797, 7.36], [4.242, 3.832, 10.85], [2.621, 10.382, 6.051], [6.006, 6.187, 8.133], [9.541, 4.578, 6.455], [8.461, 1.982, 6.961], [2.355, 0.96, 16.149], [5.71, 5.898, 9.698], [9.333, 0.458, 10.731], [9.264, 9.726, 7.235], [3.416, 2.476, 11.323], [1.315, 1.936, 17.003], [1.624, 3.633, 7.061], [0.223, 0.986, 17.744], [8.123, 8.218, 12.504], [5.227, 0.574, 5.799], [6.876, 4.158, 11.324], [0.638, 4.596, 6.196], [3.713, 2.1, 12.875], [5.017, 7.252, 7.412], [6.519, 8.234, 12.812], [4.595, 9.515, 17.52], [9.304, 4.631, 8.089], [4.519, 5.859, 5.263], [5.155, 7.275, 5.786], [0.322, 10.137, 7.28], [5.918, 1.533, 14.453], [5.063, 0.125, 16.384], [6.736, 7.377, 5.402], [0.433, 10.413, 14.56], [4.384, 8.617, 5.364], [4.37, 9.854, 7.91], [5.255, 6.944, 14.663], [9.934, 3.729, 10.569], [0.427, 3.572, 11.936], [8.979, 3.137, 5.939], [0.705, 3.036, 16.062], [10.008, 3.449, 8.974], [3.903, 1.211, 10.344], [0.532, 4.927, 12.797], [3.724, 2.857, 22.217], [4.063, 3.81, 17.671], [8.967, 1.446, 21.732], [3.726, 1.485, 23.692], [1.976, 3.975, 21.915], [4.676, 10.269, 18.938], [0.225, 2.86, 22.212], [5.563, 2.528, 18.038], [5.594, 1.294, 19.708], [2.08, 0.291, 19.456], [5.472, 1.446, 21.731], [3.721, 6.744, 23.662], [8.224, 2.091, 17.804], [6.913, 7.924, 20.019], [0.443, 2.397, 20.081], [1.979, 9.231, 21.903], [5.439, 6.6, 19.46], [8.517, 7.825, 15.071], [7.224, 4.305, 23.736], [0.771, 8.1, 19.917], [3.72, 4.302, 23.737], [0.227, 8.115, 22.183], [5.472, 5.453, 23.301], [8.972, 3.972, 21.92], [8.566, 1.156, 15.08], [3.73, 9.541, 23.721], [8.977, 0.19, 23.309], [7.853, 8.926, 18.61], [5.472, 3.973, 21.925], [0.226, 4.305, 23.73], [7.227, 8.111, 22.188], [6.971, 1.401, 16.239], [0.223, 6.745, 23.655], [5.47, 6.7, 21.709], [3.674, 7.68, 20.009], [7.255, 3.965, 18.34], [5.481, 9.229, 21.906], [1.976, 6.704, 21.705], [7.744, 9.953, 16.823], [9.057, 4.691, 18.175], [7.221, 1.487, 23.693], [0.228, 9.542, 23.721], [0.226, 1.486, 23.682], [9.052, 1.396, 19.459], [3.728, 8.112, 22.185], [7.221, 6.745, 23.664], [2.05, 6.539, 19.648], [3.541, 5.322, 18.954], [9.531, 9.893, 19.235], [3.03, 9.0, 17.262], [8.968, 6.701, 21.706], [7.231, 9.542, 23.727], [7.332, 2.637, 20.071], [3.625, 2.432, 20.13], [9.822, 5.567, 15.858], [1.976, 5.453, 23.294], [7.252, 0.181, 19.538], [7.221, 2.858, 22.218], [8.668, 7.205, 17.739], [9.186, 9.684, 15.34], [8.974, 5.452, 23.296], [2.246, 2.628, 18.204], [5.722, 5.251, 17.461], [5.479, 0.19, 23.31], [1.98, 1.448, 21.73], [3.971, 1.495, 14.77], [8.976, 9.23, 21.904], [1.979, 0.191, 23.307], [7.35, 3.482, 15.865], [0.891, 9.548, 18.563], [1.9, 9.508, 15.558], [6.62, 5.121, 19.813], [5.68, 8.193, 17.647], [6.161, 0.343, 12.534], [7.008, 2.183, 10.654], [8.817, 6.767, 12.647], [1.77, 9.585, 11.909], [10.197, 2.516, 12.939], [0.084, 0.367, 12.387], [6.802, 6.839, 16.069], [6.614, 3.586, 13.548], [1.791, 8.005, 14.087], [9.439, 3.239, 15.016], [10.427, 6.616, 14.038], [0.767, 6.165, 18.105], [0.281, 8.929, 16.657], [5.23, 5.864, 12.274], [8.455, 5.887, 10.521]]}, "structure_after_r2SCAN": {"cell_angstrom": [10.5, 10.5, 29.0], "elements": "Si O Si Si Si O O Si O O Si O O O O O Si O Si O O O O Si O Si Si O O O O Si O O O Si Si Si O O O Si Si Si Si O Si O O O O O O Si O O Si O O O O O O O O O Si O O Si O O Hf Hf O O O O Hf O Hf O O O O O O O Hf O O O O Hf Hf O O O Hf Hf O O Hf Hf O O O Hf O O O O O O O Hf Hf O Hf O O O O O O O O Hf O Hf O Hf Hf O O Hf O Hf O Hf O Hf Hf O O Ag Ag O O O Dy Dy Ag O Dy Dy O O O Ag", "tags": "0001010000011000011101010110001101000011101101101010110000110100111010112122212111221112112122221221222122112211222122111122111212112112212211111111111111111111", "positions_angstrom": [[4.517, 4.554, 6.254], [3.075, 4.313, 6.947], [4.161, 9.939, 6.271], [5.528, 7.025, 13.033], [8.043, 7.101, 6.336], [3.628, 9.774, 13.845], [4.951, 3.144, 5.597], [3.866, 0.668, 8.752], [1.1, 3.578, 8.614], [8.564, 9.489, 8.702], [5.426, 1.963, 6.614], [6.842, -0.189, 10.501], [8.496, 8.225, 10.831], [9.339, 2.092, 8.342], [1.422, 2.11, 6.506], [8.844, 5.83, 5.74], [1.598, 0.598, 7.087], [4.339, 7.827, 12.261], [3.047, 8.658, 12.734], [9.396, 9.029, 13.096], [9.036, 8.365, 6.398], [1.925, 2.585, 11.227], [6.899, 2.22, 7.18], [2.497, 1.306, 19.682], [2.257, 0.732, 8.566], [5.618, 4.741, 10.919], [8.342, 9.759, 10.254], [7.51, 6.721, 7.834], [4.508, 1.939, 7.968], [8.569, 0.456, 6.445], [4.173, 2.876, 15.727], [10.208, 5.496, 17.292], [5.689, 4.797, 7.36], [4.341, 3.722, 10.802], [2.621, 10.382, 6.051], [6.006, 6.187, 8.133], [9.541, 4.578, 6.455], [8.461, 1.982, 6.961], [2.784, 0.535, 16.003], [5.726, 5.863, 9.697], [9.464, 0.246, 10.799], [9.264, 9.726, 7.235], [3.554, 2.355, 11.284], [1.719, 1.47, 16.861], [1.624, 3.633, 7.061], [0.64, 0.472, 17.558], [8.478, 7.845, 12.418], [5.227, 0.574, 5.799], [7.027, 3.96, 11.048], [0.638, 4.596, 6.196], [3.89, 1.98, 12.819], [5.017, 7.252, 7.412], [6.894, 7.895, 12.794], [5.002, 9.041, 17.32], [9.304, 4.631, 8.089], [4.519, 5.859, 5.263], [5.155, 7.275, 5.786], [0.322, 10.137, 7.28], [6.21, 1.293, 14.369], [5.48, -0.37, 16.179], [6.736, 7.377, 5.402], [0.816, 10.095, 14.456], [4.384, 8.617, 5.364], [4.37, 9.854, 7.91], [5.457, 6.796, 14.613], [10.015, 3.584, 10.581], [0.583, 3.324, 11.864], [8.979, 3.137, 5.939], [1.091, 2.578, 15.946], [10.008, 3.449, 8.974], [4.029, 1.088, 10.328], [0.836, 4.633, 12.737], [4.188, 2.317, 22.02], [4.483, 3.314, 17.567], [9.432, 0.906, 21.535], [4.191, 0.945, 23.495], [2.441, 3.435, 21.718], [5.111, 9.805, 18.734], [0.69, 2.321, 22.016], [6.005, 2.02, 17.829], [6.064, 0.796, 19.517], [2.503, -0.242, 19.253], [5.937, 0.907, 21.534], [4.186, 6.205, 23.466], [8.656, 1.59, 17.592], [7.357, 7.391, 19.818], [0.893, 1.859, 19.902], [2.444, 8.692, 21.706], [5.884, 6.071, 19.273], [8.85, 7.417, 14.931], [7.689, 3.766, 23.539], [1.206, 7.598, 19.747], [4.186, 3.763, 23.54], [0.692, 7.575, 21.986], [5.937, 4.913, 23.104], [9.437, 3.432, 21.724], [8.875, 0.707, 14.881], [4.195, 9.001, 23.524], [9.442, -0.349, 23.112], [8.281, 8.434, 18.438], [5.937, 3.433, 21.728], [0.691, 3.766, 23.533], [7.692, 7.572, 21.991], [7.32, 0.921, 16.098], [0.688, 6.205, 23.458], [5.934, 6.16, 21.512], [4.115, 7.176, 19.805], [7.705, 3.482, 18.115], [5.946, 8.69, 21.709], [2.441, 6.165, 21.508], [8.13, 9.495, 16.675], [9.519, 4.2, 17.973], [7.686, 0.947, 23.496], [0.693, 9.003, 23.524], [0.691, 0.946, 23.486], [9.494, 0.88, 19.258], [4.193, 7.573, 21.988], [7.686, 6.206, 23.467], [2.496, 6.044, 19.462], [3.975, 4.799, 18.843], [9.971, 9.377, 19.03], [3.431, 8.543, 17.055], [9.433, 6.162, 21.509], [7.696, 9.002, 23.53], [7.79, 2.126, 19.861], [4.081, 1.904, 19.929], [10.21, 5.134, 15.67], [2.44, 4.913, 23.097], [7.705, -0.331, 19.388], [7.686, 2.319, 22.021], [9.108, 6.736, 17.569], [9.578, 9.274, 15.215], [9.439, 4.913, 23.099], [2.664, 2.131, 18.062], [6.139, 4.816, 17.304], [5.944, -0.349, 23.113], [2.445, 0.909, 21.533], [4.263, 1.215, 14.61], [9.441, 8.69, 21.707], [2.444, -0.349, 23.11], [7.718, 3.077, 15.77], [1.326, 9.01, 18.36], [2.309, 9.111, 15.352], [7.062, 4.59, 19.618], [6.075, 7.722, 17.468], [6.507, 0.113, 12.597], [7.081, 1.926, 10.595], [9.14, 6.382, 12.481], [2.091, 9.338, 11.684], [10.4, 2.231, 12.854], [0.402, 0.087, 12.309], [7.102, 6.429, 15.896], [6.937, 3.376, 13.439], [2.169, 7.7, 13.821], [9.791, 2.846, 14.968], [10.757, 6.318, 13.914], [1.211, 5.723, 17.884], [0.704, 8.44, 16.418], [5.53, 5.564, 12.316], [8.534, 5.769, 10.311]]}, "notes_on_the_results": {"known_limit": "Where our DFT code holds a lanthanide's 4f shell in the core, it uses pslibrary's PAW files with an added f projector. That projector was set by agreement with VASP, so a repeat in VASP isn't wholly independent. "}, "run_times": ["melt and quench of 2 cells with the learned potential PET-MAD, 64 runs (160 atoms): 2,062 to 4,887 s each on 4 vCPUs (AMD EPYC, Intel Xeon).", "r²SCAN relaxation in our DFT code, 120 runs (160 atoms): 135 to 909 s each on 16 vCPUs (AMD EPYC, Intel Xeon).", "HSE06 single point in our DFT code, 3 runs (160 atoms): 547 to 818 s each on 16 vCPUs (AMD EPYC)."]}